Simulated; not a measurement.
{"formula": "Rb2LiNbS4", "space_group": "Fddd", "property": "orbital make-up of the electronic states", "method": {"name": "r²SCAN+rVV10, with Löwdin's projections of the states", "program": "our DFT code", "known_error": "In our tests on 61 crystals, our DFT code and VASP agreed within 0.05 eV on a centre and 1 point on a share nine times in ten, but another choice of orbitals often changes a share by 10 to 60% of itself, and typically moves a centre by 0.1 eV, or by 0.3 for an early metal's d and 0.7 for a metal's p."}, "notes": ["Our DFT code projects the states on free atoms' orbitals, made orthogonal by Löwdin's method, and our own script averages over energy, so counts and shares are approximate.", "A shell's centre is the mean energy of the middle 80% of its filled states, over all its element's atoms, and its marks are the means around their 10% and 90% points. Its count includes its share of the bonds, so a formally empty shell has one too.", "Energies are from the valence-band top, and states are counted down to −17 eV. A shell may have gaps between its marks, so its centre is a mean and needn't be a level. Weight in a distant band can pull a mark far out, and the centre too.", "The shares of the highest filled and the lowest empty state are means over any states that are degenerate with them. Those within 0.3 eV can differ, since a flatter band nearby can outweigh that state.", "The rest of the states lies in shells that aren't named, such as most elements' outer s, or in no orbital, as between the atoms. Most metals' empty p shells aren't projected on, so their neighbours' counts and shares take in part of that weight.", "These states are calculated without spin–orbit coupling, which would split Rb 4p.", "The remaining notes are on the crystal's structure and ground state.", "The gap in r²SCAN+rVV10 is typically 20 to 30% too narrow, by our tests."], "caution": "The crystal's structure or ground state is in some doubt; see the notes after the results.", "values": {"filled_shells": {"Rb 4p": {"electrons_per_atom": 6.0, "centre_eV": -10.19, "lower_mark_eV": -10.4, "upper_mark_eV": -10.1}, "Nb 4d": {"electrons_per_atom": 3.9, "centre_eV": null, "lower_mark_eV": null, "upper_mark_eV": -1.8}, "S 3p": {"electrons_per_atom": 4.8, "centre_eV": -1.6, "lower_mark_eV": -2.6, "upper_mark_eV": -0.4}}, "shares_within_0.3_eV_of_the_valence_band_top_percent": {"S 3p": 97, "Nb 4d": 1, "the rest": 2}, "shares_within_0.3_eV_of_the_conduction_band_bottom_percent": {"Nb 4d": 61, "S 3p": 26, "the rest": 13}, "shares_of_the_highest_filled_state_percent": {"S 3p": 97, "Nb 4d": 1, "the rest": 2}, "shares_of_the_lowest_empty_state_percent": {"Nb 4d": 63, "S 3p": 22, "the rest": 15}}, "structure": {"origin_choice": 2, "cell": {"a": 5.816, "b": 13.294, "c": 23.58}, "sites": [["Rb", "16g", 0.125, 0.125, 0.3014], ["Li", "8a", 0.125, 0.125, 0.125], ["Nb", "8b", 0.125, 0.125, 0.625], ["S", "32h", 0.1095, 0.2758, 0.8216]], "relaxed_in": "r²SCAN+rVV10", "starting_structure": "a calculated one from the Alexandria database"}, "ground_state": {"method": "r²SCAN+rVV10", "program": "our DFT code", "energy_above_hull_meV_per_atom": 28, "magnetic_order": "none"}, "notes_on_the_results": {"notes": ["Part of Nb 4d lies far down, among the s bands, which pull its lower mark down to −7.9 eV, and can pull its centre too, which comes out at −2.56 eV, so neither is given as a value.", "The highest energy at which Rb 4p holds most of the states is −9.97 eV, and the next band begins 6.90 eV above that.", "The remaining notes are on the crystal's structure and ground state.", "The crystal lies 28 meV per atom above another structure of this formula, a measured one (COD 1535648) in space group P-1."]}, "run_times": {"this_property": ["Our DFT code, r²SCAN+rVV10 single point with density of states (16 atoms, 5×5×5 k-mesh, 11×11×11 k-mesh for the density of states): 72 s on 16 vCPUs (Intel Xeon)."]}}